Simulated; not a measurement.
{"formula": "Rh2CuSn", "space_group": "Fm-3m", "property": "dilute substitutional solute", "of": {"solute": "Ru"}, "method": {"name": "r²SCAN supercell, relaxed in a fixed cell and corrected for its strain", "program": "dft", "known_error": "In pure non-magnetic metals, plain r²SCAN missed 22 measured heats of solution by 0.13 eV on average and up to 0.5, 32 changes of volume by 0.6 Å³ and up to 3.8, with transition metals' the worst, and 18 bindings with a vacancy by 0.07 eV and up to 0.2, and all three heats at saturation were 0.3 to 0.7 eV too high; no compound was checked."}, "notes": ["One atom of Ru took the place of one of Rh or Cu or Sn in a supercell of 64 atoms that repeats every 10.7 Å, and the atoms were relaxed in the fixed cell. Each of three unlike sites was calculated.", "The values leave out spin–orbit coupling."], "structure": {"cell": {"a": 6.154}, "sites": [["Rh", "8c", 0.25, 0.25, 0.25], ["Cu", "4a", 0, 0, 0], ["Sn", "4b", 0.5, 0.5, 0.5]], "relaxed_in": "r²SCAN", "starting_structure": "a measured one from the Crystallography Open Database"}, "values": {"replaces": "Rh", "heat_of_solution_from_its_element_eV": 0.57, "chemical_potential_of_the_replaced_atom_for_that_heat_from_its_element_eV": -0.49, "heat_of_solution_at_saturation_eV": 0.57, "change_of_volume_Å3_per_solute_atom": 0.1}, "ground_state": {"method": "r²SCAN", "program": "dft", "energy_above_hull_meV_per_atom": 0, "magnetic_order": "none"}, "notes_on_the_results": {"notes": ["Its heat of solution on Rh is 0.57 eV, counted from hcp Ru (space group P6_3/mmc). That is for the growth of the host that favours the solute most, with a chemical potential, counted from the element at 0 K, of −0.49 eV for Rh, in equilibrium with elemental Cu and solid RhSn (structure by analogy). The heat would be 1.10 eV on Cu and 1.19 eV on Sn, in the growth that favours each. So those differences needn't be site preferences. The Ru prefers the site of Rh to that of Cu by 0.88 eV where the host is grown poorest in Rh, the site of Rh to that of Cu by 0.03 eV where it is poorest in Cu, and the site of Rh to that of Sn by 0.13 eV where it is poorest in Sn. None of the compounds of Ru that were calculated would form first in that growth, so the heat at saturation is the same. The higher the heat at saturation, the less dissolves.", "With the Ru on Rh, relaxing moves the nearest atoms: 4 Cu by under 0.01 Å; 4 Sn by 0.01 Å inwards; 6 Rh by 0.01 Å outwards. The Ru stays on the site, and as nearest neighbours has 4 Cu at 2.66 Å, 4 Sn at 2.66 Å and 6 Rh at 3.08 Å. By the cell's stress and the host's bulk modulus, each atom of Ru would hardly change the crystal's volume, by 0.1 Å³. The Ru has next to no moment.", "On Cu the Ru would change the volume by +5.2 Å³, has a moment of 2.25 μB, and has 8 Rh at 2.67 Å and 6 Sn at 3.10 Å. On Sn it would change the volume by −3.4 Å³, has a moment of 1.85 μB, and has 8 Rh at 2.64 Å and 6 Cu at 3.03 Å.", "No site between the atoms was calculated. Each cell was relaxed again after the Ru had been pushed 0.3 Å off its place, so that no symmetry could hold it. That gained no more than 0.02 eV. A lower form may still have been missed. Zero-point motion and the entropy of vibrations are left out."]}, "run_times": {"this_property": ["Choice of a supercell: 2 s on 16 vCPUs (AMD EPYC).", "r²SCAN single point, 3 runs (4 atoms, 3,456 k-points): 8 to 9 s each on 4 vCPUs, summing to 25 s.", "r²SCAN single point, 6 runs (64 atoms): from 25 s (3×3×3 k-mesh, spin-polarised) to 2.0 min (6×6×6 k-mesh, spin-polarised) on 16 vCPUs (AMD EPYC), summing to 7.2 min.", "r²SCAN relaxation in a fixed cell, 11 runs (64 atoms, 3×3×3 k-mesh): from 15 s (3 steps) to 6.0 min (spin-polarised, 5 steps) on 16 vCPUs, summing to 17 min.", "Together these used 6.5 vCPU-hours.", "Its runs, timed or not, include those on the perfect crystal, but not any shared ones behind its elements' energies and its competing phases."]}}